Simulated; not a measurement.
{"formula": "Li3BN2", "space_group": "P2_1/c", "property": "point defect", "of": {"defect": "Si on N's site", "site": ["N", "4e", 0.4938, 0.2032, 0.1338]}, "method": {"name": "r²SCAN supercell at one k-point, searched from several starting structures in PBEsol, relaxed in VASP, given its energies by single points in our DFT code, corrected for its size, and set against HSE06's band edges", "program": "VASP 6.6.1 for the supercells' structures, with our DFT code for their energies, our DFT code for the band edges and the permittivity, and pydefect 0.10.1 for the correction", "known_error": "Twenty-four acceptors' levels were 0.26 eV from measured ones on average, and mostly too deep, and localised holes were up to 0.8 eV too deep; formation energies were 0.5 eV off for Schottky and Frenkel pairs, nearly all in halides, and a like calculation of neutral oxygen vacancies was 0.8 eV off. All those tests but the oxygen vacancies' had VASP's energies for the supercells, and not our DFT code's. The cells weren't relaxed again in our DFT code, which would usually change the energies only slightly."}, "notes": ["The remaining notes are on the crystal's structure and ground state.", "The gap in r²SCAN is typically 20 to 30% too narrow, by our tests."], "caution": "Some of these results are doubtful; see the notes after them.", "values": {"host_band_gap_eV": 4.7, "stable_charges": null, "transition_levels": [{"charges": "+3/+1", "above_valence_band_eV": 1.36, "below_conduction_band_eV": 3.34}, {"charges": "+1/0", "above_valence_band_eV": null, "below_conduction_band_eV": null}, {"charges": "0/-1", "above_valence_band_eV": null, "below_conduction_band_eV": null}], "formation_energy_with_fermi_level_at_valence_band_top_eV": {"+3": null, "+2": null, "+1": null, "0": 3.38, "-1": 6.03}, "formation_energy_with_fermi_level_in_mid_gap_eV": null, "growth_for_these_energies": {"favours_the_defect": "most", "chemical_potentials_from_elements_at_0_K_eV": {"Si": -0.51, "N": -2.42}, "in_equilibrium_with": ["solid BN from the Materials Project", "solid Li₅Si₂ (structure by analogy)", "solid Li₁₃Si₄ from the Materials Project"]}, "unpaired_electrons": {"+3": null, "+1": null, "0": 1, "-1": 0}}, "structure": {"cell": {"a": 5.105, "b": 7.039, "c": 6.722, "beta": 112.85}, "sites": [["Li", "4e", 0.2428, 0.2078, 0.3136], ["Li", "4e", 0.2487, 0.5126, 0.1247], ["Li", "4e", 0.2503, 0.5167, 0.5012], ["B", "4e", 0.2851, 0.6803, 0.8239], ["N", "4e", 0.0652, 0.5618, 0.7813], ["N", "4e", 0.4938, 0.2032, 0.1338]], "relaxed_in": "r²SCAN", "starting_structure": "a calculated one from the Materials Project"}, "ground_state": {"method": "r²SCAN", "program": "our DFT code", "energy_above_hull_meV_per_atom": 0, "magnetic_order": "none"}, "notes_on_the_results": {"notes": ["Charges from +3 to −1 were calculated, in a supercell of 96 atoms whose images lie 9.7 Å apart. There, at one mean-value k-point, away from Γ, VASP relaxed 18 defect structures with PBEsol, and then, with r²SCAN, the best at each charge that the defect held. A relaxation stops, often at its first step in the second functional, once it is predicted to gain under 4 meV more in the first or 8 meV in the second, and that gain is counted. One that runs out of steps may have up to 50 meV left. The size correction (after Kumagai and Oba) uses a static permittivity of 7.7 to 11.2 by axis. Of two sites it is on the one that is lowest at a charge of −1, by 0.14 eV in PBEsol. Its other charges were started only there, and on another site its levels may differ.", "Aligned by the mean electrostatic potential, HSE06's valence-band top lies 0.57 eV below r²SCAN's, and its conduction-band bottom 0.12 eV above r²SCAN's, whose gap is 4.01 eV with the supercell's settings. Unless it is said below, a deep level stays put while those edges move, so its depth changes by that edge's shift.", "The formation energies and levels are from single points in our DFT code with r²SCAN, at the same k-point, on the structures that VASP relaxed: the perfect cell's and the defect's at charges of +3, +2, +1, 0 and −1, and also as the trapped hole distorts it. The elements' energies are our DFT code's too, as the chemical potentials are. The structures, the spins, the orbitals that decide which states count and the relaxation that follows a capture are VASP's. So are r²SCAN's own gap and band edges above, and the energy by which the perfect crystal traps a carrier, which therefore compares only roughly with the energies here.", "The level (+3/+1) takes more than one electron at once, but a charge between may be stable, so a negative U isn't shown. The level (+1/0) isn't settled, since if the localised hole comes out too deep, it comes out too near the valence band. At the level (0/−1) the hole is localised on a single Si (one with 1 B and 7 Li neighbours). Its energy is taken from the orbital that it empties, in the distorted cell with that orbital filled, since r²SCAN would spread it out, and moves with the valence-band top from r²SCAN to HSE06. In our tests holes that spread this far over their neighbours came out 0.2 to 0.3 eV too deep in a cell of the usual size.", "At a charge of −1, it has 1 B at 1.82 Å and 6 Li at 2.36 to 2.55 Å, where N had 1 B at 1.33 Å and 6 Li at 1.97 to 2.50 Å. At a charge of +1, it has 2 B at 1.90 to 2.33 Å, 1 N at 1.99 Å and 5 Li at 2.44 to 2.62 Å, where N had 1 B at 1.33 Å and 4 Li at 1.97 to 2.50 Å, and lies 0.9 Å off the site, and one Li atom has moved 1.0 Å away from the defect's site. At a charge of +3, it has 2 N at 1.83 Å and 1 B at 2.05 Å, where N had 1 B at 1.33 Å and 1 Li at 1.97 Å (of which 1 Li is now 2.61 Å away), and lies 1.3 Å off the site, and one Li atom has moved 1.6 Å away from the defect's site. At a charge of 0 the defect has the localised hole. 36% of its orbital is on one Si, with 22% in all on two N nearby. The Si's bond to B, of 1.82 Å, lengthens by 0.01 Å, and its 7 bonds to Li, of 2.36 to 2.76 Å, lengthen by between 0.03 and 0.07 Å.", "The following capture's numbers are only for information, and aren't settled, since the carrier is loosely trapped, and in GaN such a one's emission came out 0.8 eV too low. At a charge of 0 the defect can capture an electron from the conduction-band bottom, which frees 2.05 eV. The atoms then move, by 1.1 amu^½ Å in mass-weighted distance, and give 0.64 eV to phonons, so the emission peaks at 1.41 eV. Of that relaxation, 0.34 eV is the correction for the cell's size, mostly for the ions' polarisation beyond it. The motion and its forces are only those within the cell. By the forces that set off that motion, the phonons' mean energy is 86 meV, and so the Huang–Rhys factor is 7.5. That makes the band 0.55 eV wide at half its height in the cold, and 0.57 eV at 300 K. The two states' parabolas cross 0.77 eV up, which is the classical barrier to capture without light. Any error in HSE06's gap passes into these energies.", "By this method a hole also traps itself in the perfect crystal, by perhaps 0.26 eV, so no more than the rest of its depth binds it to the defect.", "N₂ is taken as no richer than at 1000 K and 1 bar, and all else is at 0 K. With the Fermi level near enough to the valence-band top its energy is below zero, so it would form until it had pushed the Fermi level back. The supercell's shape and volume were held, and the strain around this Si reaches its images, so the formation energies may be too high or too low.", "The size correction reaches 2.0 eV, so the energy at a charge of +3 is less sure. No charge more positive than +3 was calculated, though it may reach one, so a level may be missing, and the formation energy too high. Only the nearest neighbours are listed, so longer bonds may be left out. HSE06 often makes so wide a gap too narrow, by a few tenths of an eV or, in the widest, by over 2 eV, so levels may lie further from one edge or both than is given, and one just inside the true gap may be missed. The edges' error also passes into the formation energies of charged states, and of those with a shallow or localised carrier.", "With two or more holes, this defect may have a lower structure than the search found, since the atoms around it can then bond or move in more ways than were tried. So the values that this is likeliest to change aren't given, and the others are for the structures that were found."]}, "run_times": {"this_property": ["Our DFT code, r²SCAN single point (24 atoms, 48 k-points): 10 s on 4 vCPUs (Intel Xeon).", "Our DFT code, HSE06 single point with band energies (24 atoms, 24 k-points, bands at 3 k-points): 40 s on 16 vCPUs (AMD EPYC).", "Our DFT code, r²SCAN single point with band energies (24 atoms, 90 k-points, bands at 4 k-points): 18 s on 4 vCPUs (AMD EPYC).", "Our DFT code, r²SCAN DFPT Γ-point phonons, permittivity and Born charges with their ground state (24 atoms, 48 k-points, further k-points of its own for the field's response): 36 s on 16 vCPUs (AMD EPYC).", "pydefect, finite-size charge corrections, 26 runs: 2 to 5 s each on 4 vCPUs, summing to 63 s.", "Our DFT code, r²SCAN single point, 7 runs (96 atoms, 1 k-point): from 14 s (charged cell) to 38 s (spin-polarised) on 4 vCPUs (Intel Xeon), summing to 2.8 min.", "Our DFT code, r²SCAN single point with band energies (24 atoms, 90 k-points, bands at 14 k-points): 14 s on 4 vCPUs (Intel Xeon).", "Its runs, timed or not, include those on the perfect crystal, and any on an element, but not those behind its hull of competing phases."]}}